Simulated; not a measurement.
{"material": "Pd₃B on BP(001)", "family": "metallic compounds on III–V and II–VI semiconductors", "design": {"semiconductor": "BP", "face": "(001)", "contact": "Pd3B"}, "name": "Pd₃B on BP(001)", "semiconductor": "BP", "semiconductor_face": "(001)", "contact": "Pd3B", "contact_structure": "relaxed from COD 1511295", "contact_space_group": "Pnma", "spin": "none, so any magnetic order is left out", "terminating_element": null, "segregated_element": null, "method": "Periodic cells of alternating semiconductor and contact, each with two interfaces and its own orientation of the contact, which takes the strain. The learned potential PET-MAD chose each cell's endings and arrangement. Our DFT code then relaxed all but the semiconductor's middle in r²SCAN (PAW, 480 eV). A barrier joins r²SCAN's Fermi level to the bulk's HSE06 band edges through the electrostatic potential in that middle, with spin–orbit coupling in the valence edge. It and the interface energy are means of the cell's two interfaces. The interface energy is against the bulk semiconductor and the strained contact, whose strain energy is the learned potential's, at the chemical potentials given, which are in the middle of any range that is left free, and against the pure element for any added atoms. That with no reservoir has each cell at the potentials that favour it least, of those that the two crystals allow. A relaxation has settled once its forces are under 0.12 eV/Å and the next step promises under 0.03 eV, or once they are under 0.35 eV/Å and two steps have gained under 0.03 eV.", "check_against_measurements": {"summary": "This method failed its comparison with measurements on such contacts. Against 47 published barriers of cleanly laid contacts on III–V crystals, nearly all pure metals and two on an antimony-covered face, it was 0.30 eV off (root mean square), and 0.19 eV too low on average. The difference between two contacts on one crystal was 0.22 eV off, which is worse than the 0.17 eV of predicting none, though the difference between two semiconductors under one metal did beat that. These compounds, the ordered alloys and interface energies are unchecked. So these values are this method's, and aren't known to be a real contact's.", "properties": {}}, "notes": ["with one cell, the barrier is that of the arrangement found, and another search could give a different one", "every interface is clean and at 0 K; the search lets the outer 3 to 4 Å of each crystal mix, which for a reactive metal can take up most or all of the contact, as that may be only 11 Å thick", "the search is short and can miss the lowest arrangement, and the barriers have no image lowering or band bending", "the k-mesh is shifted to leave out the zone's centre, so states at a band's very edge aren't sampled; a negative barrier means that the Fermi level lies in the band, and its size is rough", "VASP supplied the band edges' small steps from the k-mesh to the true extrema, and the spin–orbit shift"], "electron_barrier_eV": 1.38, "hole_barrier_eV": 0.57, "hse06_band_gap_eV": 1.95, "interface_energy_J_per_m2": 0.58, "interface_energy_with_no_reservoir_J_per_m2": 1.21, "values_are": "means over the cells", "cells_without_a_result": 0, "barrier_standard_error_eV": 0.14, "barrier_standard_error_is": "from the 0.14 eV by which such a contact's cells usually scatter", "chemical_potentials_against_the_elements_eV": {"B": -0.48, "P": -0.48, "Pd": -0.21}, "cells": [{"contact_face": "(101)", "contact_strains_percent": [-2.2, -6.1], "area_angstrom2": 51.3, "formula": "B57P51Pd43", "electron_barrier_eV": 1.38, "hole_barrier_eV": 0.57, "interface_energy_J_per_m2": 0.58, "rough_electron_barriers_at_the_semiconductors_upper_and_lower_faces_from_the_field_in_its_middle_eV": [1.28, 1.49], "k_mesh": [4, 4, 1], "largest_force_eV_per_angstrom": 0.047, "relaxation_settled": true, "thickest_mixed_layer_angstrom": 0.0, "contact_atoms": 55, "contact_atoms_over_3.6_angstrom_from_the_semiconductors": 39, "structure_from_the_learned_potential": {"lattice_angstrom": [[3.205, 6.409, 0.0], [-6.409, 3.205, 0.0], [1.916, 2.38, 36.606]], "species": ["B", "Pd", "B", "Pd", "B", "Pd", "B", "Pd", "Pd", "Pd", "Pd", "Pd", "Pd", "Pd", "Pd", "P", "P", "P", "P", "P", "B", "B", "B", "B", "B", "P", "P", "P", "P", "P", "B", "B", "B", "B", "B", "P", "P", "P", "P", "P", "B", "B", "B", "B", "B", "P", "P", "P", "P", "P", "B", "B", "B", "B", "B", "P", "P", "P", "P", "P", "B", "B", "B", "B", "B", "P", "P", "P", "P", "P", "B", "B", "B", "B", "B", "P", "P", "P", "P", "P", "B", "B", "B", "B", "B", "P", "P", "P", "P", "P", "B", "B", "B", "B", "B", "P", "P", "P", "P", "P", "B", "B", "B", "B", "B", "P", "P", "P", "P", "P", "P", "Pd", "Pd", "Pd", "Pd", "Pd", "Pd", "Pd", "Pd", "Pd", "B", "B", "Pd", "Pd", "Pd", "B", "B", "Pd", "Pd", "Pd", "Pd", "Pd", "Pd", "Pd", "Pd", "B", "B", "Pd", "Pd", "Pd", "Pd", "B", "B", "Pd", "Pd", "Pd", "Pd", "Pd", "Pd", "Pd", "Pd"], "cartesian_positions_angstrom": [[0.326, 2.087, -14.839], [-1.633, 1.145, -14.594], [1.783, 5.51, -14.133], [-0.529, 5.967, -14.04], [-2.42, 4.896, -14.11], [-5.841, 3.174, -13.826], [-1.332, 7.905, -14.026], [-3.16, 6.853, -13.871], [-3.078, 3.083, -13.354], [-0.136, 3.191, -13.23], [1.632, 4.94, -11.971], [-4.718, 4.853, -11.832], [-1.823, 4.914, -11.801], [-1.528, 7.936, -11.803], [-1.573, 1.449, -11.785], [1.614, 3.292, -10.258], [-1.613, 3.202, -10.264], [-4.793, 3.196, -10.243], [1.598, 6.335, -10.164], [-1.592, 6.425, -10.139], [0.001, 3.226, -9.124], [-3.199, 3.202, -9.099], [-3.216, 6.434, -9.069], [-3.188, 9.603, -9.085], [0.008, 6.388, -9.036], [0.005, 1.614, -7.972], [-3.209, 4.807, -7.955], [-3.197, 1.608, -7.942], [-0.004, 4.789, -7.928], [-3.195, 8.018, -7.926], [-4.808, 4.808, -6.815], [-1.592, 1.608, -6.812], [-1.609, 4.805, -6.804], [-1.594, 8.012, -6.796], [1.604, 4.806, -6.796], [-4.806, 3.208, -5.671], [1.606, 3.202, -5.671], [1.604, 6.413, -5.674], [-1.602, 3.205, -5.671], [-1.6, 6.408, -5.669], [0.003, 6.41, -4.534], [-3.203, 3.205, -4.534], [-3.202, 6.408, -4.533], [0.001, 0.001, -4.534], [0.002, 3.205, -4.534], [-3.205, 1.602, -3.399], [-3.205, 4.807, -3.399], [-3.205, 8.012, -3.399], [0.0, 1.602, -3.399], [0.0, 4.807, -3.399], [1.602, 4.807, -2.266], [-1.602, 1.602, -2.266], [-1.602, 4.807, -2.266], [-1.602, 8.012, -2.266], [-4.807, 4.807, -2.266], [1.602, 6.409, -1.133], [-1.602, 3.205, -1.133], [-1.602, 6.409, -1.133], [-4.807, 3.205, -1.133], [1.602, 3.205, -1.133], [-3.205, 6.409, 0.0], [0.0, 0.0, 0.0], [0.0, 3.205, 0.0], [0.0, 6.409, 0.0], [-3.205, 3.205, 0.0], [-3.205, 8.012, 1.133], [0.0, 1.602, 1.133], [0.0, 4.807, 1.133], [-3.205, 1.602, 1.133], [-3.205, 4.807, 1.133], [-1.602, 4.807, 2.266], [-1.602, 8.012, 2.266], [-4.807, 4.807, 2.266], [1.602, 4.807, 2.266], [-1.602, 1.602, 2.266], [-1.602, 6.409, 3.399], [-4.807, 3.205, 3.399], [1.602, 3.205, 3.399], [1.602, 6.409, 3.399], [-1.602, 3.205, 3.399], [0.0, 3.201, 4.533], [-0.0, 6.409, 4.53], [-3.206, 3.206, 4.536], [-3.205, 6.409, 4.533], [0.001, -0.001, 4.536], [0.0, 4.807, 5.663], [-3.208, 1.6, 5.668], [-3.205, 4.81, 5.672], [-3.202, 8.009, 5.671], [-0.002, 1.601, 5.675], [-1.596, 4.809, 6.796], [1.6, 4.804, 6.796], [-1.612, 1.599, 6.805], [-1.6, 8.005, 6.812], [-4.806, 4.808, 6.811], [-1.609, 3.211, 7.928], [1.598, 6.399, 7.938], [1.602, 3.214, 7.944], [-4.806, 3.199, 7.947], [-1.596, 6.398, 7.954], [3.193, 6.4, 9.069], [-0.018, 3.186, 9.065], [-3.201, 6.425, 9.087], [-3.193, 3.216, 9.084], [0.009, 6.408, 9.104], [-0.043, 1.581, 10.178], [-3.138, 1.621, 10.204], [-3.149, 8.023, 10.218], [0.037, 4.772, 10.218], [-3.341, 4.828, 10.226], [-1.663, 4.909, 11.654], [1.647, 4.302, 11.737], [-1.508, 8.294, 11.779], [-1.542, 1.611, 11.838], [-4.968, 4.715, 11.894], [-2.738, 3.624, 13.179], [-0.093, 6.088, 13.036], [-2.78, 6.449, 13.337], [2.752, 5.973, 13.444], [-0.027, 3.355, 13.808], [0.051, 1.325, 14.336], [1.932, 4.029, 14.298], [-1.364, 8.619, 14.596], [-2.021, 1.462, 14.698], [-4.459, 4.994, 14.874], [-0.768, 6.622, 14.933], [-2.961, 3.254, 15.435], [-1.779, 4.962, 15.751], [0.893, 5.274, 15.696], [-3.17, 7.271, 16.042], [-0.009, 0.411, 16.31], [-0.578, 7.372, 16.969], [-1.485, 2.612, 17.048], [-3.851, 3.723, 17.363], [1.165, 2.858, 17.276], [2.023, 4.812, 17.64], [0.504, 1.109, 18.367], [-0.365, 4.843, 18.266], [-2.709, 5.933, 18.489], [1.559, 6.68, 18.506], [-2.497, 8.602, 18.643], [-2.22, 3.698, 18.756], [-0.837, 6.777, 19.111], [-3.269, 2.177, 19.895], [-0.554, 2.451, 19.647], [-4.558, 4.559, 20.027], [1.756, 4.075, 19.778], [-1.944, 4.51, 20.743], [0.286, 6.118, 20.918], [-2.216, 7.196, 21.161], [2.974, 6.507, 21.109]]}, "structure_relaxed_in_r2scan": {"lattice_angstrom": [[3.205, 6.409, 0.0], [-6.409, 3.205, 0.0], [1.879, 2.397, 36.577]], "species": ["B", "Pd", "B", "Pd", "B", "Pd", "B", "Pd", "Pd", "Pd", "Pd", "Pd", "Pd", "Pd", "Pd", "P", "P", "P", "P", "P", "B", "B", "B", "B", "B", "P", "P", "P", "P", "P", "B", "B", "B", "B", "B", "P", "P", "P", "P", "P", "B", "B", "B", "B", "B", "P", "P", "P", "P", "P", "B", "B", "B", "B", "B", "P", "P", "P", "P", "P", "B", "B", "B", "B", "B", "P", "P", "P", "P", "P", "B", "B", "B", "B", "B", "P", "P", "P", "P", "P", "B", "B", "B", "B", "B", "P", "P", "P", "P", "P", "B", "B", "B", "B", "B", "P", "P", "P", "P", "P", "B", "B", "B", "B", "B", "P", "P", "P", "P", "P", "P", "Pd", "Pd", "Pd", "Pd", "Pd", "Pd", "Pd", "Pd", "Pd", "B", "B", "Pd", "Pd", "Pd", "B", "B", "Pd", "Pd", "Pd", "Pd", "Pd", "Pd", "Pd", "Pd", "B", "B", "Pd", "Pd", "Pd", "Pd", "B", "B", "Pd", "Pd", "Pd", "Pd", "Pd", "Pd", "Pd", "Pd"], "cartesian_positions_angstrom": [[0.35, 2.064, -14.805], [-1.616, 1.154, -14.582], [1.748, 5.521, -14.099], [-0.51, 5.98, -14.008], [-2.392, 4.882, -14.099], [-5.849, 3.159, -13.843], [-1.334, 7.905, -13.98], [-3.155, 6.819, -13.828], [-3.086, 3.089, -13.326], [-0.143, 3.2, -13.226], [1.608, 4.939, -11.966], [-4.738, 4.825, -11.829], [-1.791, 4.921, -11.812], [-1.577, 7.948, -11.803], [-1.556, 1.466, -11.77], [1.602, 3.274, -10.249], [-1.608, 3.204, -10.249], [-4.8, 3.196, -10.214], [1.598, 6.352, -10.142], [-1.597, 6.423, -10.123], [-0.001, 3.219, -9.117], [-3.199, 3.203, -9.098], [-3.223, 6.424, -9.072], [-3.192, 9.609, -9.075], [0.002, 6.393, -9.036], [0.002, 1.614, -7.959], [-3.211, 4.806, -7.95], [-3.2, 1.609, -7.936], [-0.006, 4.79, -7.926], [-3.199, 8.015, -7.926], [-4.809, 4.807, -6.812], [-1.596, 1.608, -6.808], [-1.611, 4.806, -6.803], [-1.597, 8.011, -6.798], [1.602, 4.806, -6.799], [-4.809, 3.207, -5.67], [1.604, 3.203, -5.67], [1.603, 6.412, -5.672], [-1.604, 3.206, -5.669], [-1.601, 6.407, -5.668], [0.001, 6.41, -4.534], [-3.206, 3.205, -4.534], [-3.204, 6.408, -4.533], [-0.001, 0.0, -4.534], [-0.0, 3.205, -4.534], [-3.205, 1.602, -3.399], [-3.205, 4.807, -3.399], [-3.205, 8.012, -3.399], [0.0, 1.602, -3.399], [0.0, 4.807, -3.399], [1.602, 4.807, -2.266], [-1.602, 1.602, -2.266], [-1.602, 4.807, -2.266], [-1.602, 8.012, -2.266], [-4.807, 4.807, -2.266], [1.602, 6.409, -1.133], [-1.602, 3.205, -1.133], [-1.602, 6.409, -1.133], [-4.807, 3.205, -1.133], [1.602, 3.205, -1.133], [-3.205, 6.409, 0.0], [0.0, 0.0, 0.0], [0.0, 3.205, 0.0], [0.0, 6.409, 0.0], [-3.205, 3.205, 0.0], [-3.205, 8.012, 1.133], [0.0, 1.602, 1.133], [0.0, 4.807, 1.133], [-3.205, 1.602, 1.133], [-3.205, 4.807, 1.133], [-1.602, 4.807, 2.266], [-1.602, 8.012, 2.266], [-4.807, 4.807, 2.266], [1.602, 4.807, 2.266], [-1.602, 1.602, 2.266], [-1.602, 6.409, 3.399], [-4.807, 3.205, 3.399], [1.602, 3.205, 3.399], [1.602, 6.409, 3.399], [-1.602, 3.205, 3.399], [0.0, 3.203, 4.534], [0.001, 6.408, 4.531], [-3.205, 3.204, 4.536], [-3.204, 6.41, 4.535], [0.002, -0.0, 4.538], [0.004, 4.807, 5.663], [-3.205, 1.598, 5.668], [-3.202, 4.809, 5.671], [-3.2, 8.009, 5.674], [-0.0, 1.602, 5.676], [-1.592, 4.809, 6.795], [1.603, 4.805, 6.801], [-1.61, 1.6, 6.808], [-1.595, 8.003, 6.814], [-4.803, 4.809, 6.812], [-1.605, 3.214, 7.927], [1.604, 6.399, 7.94], [1.607, 3.214, 7.947], [-4.799, 3.202, 7.942], [-1.591, 6.392, 7.951], [3.206, 6.397, 9.069], [-0.014, 3.185, 9.069], [-3.192, 6.424, 9.093], [-3.19, 3.223, 9.081], [0.01, 6.404, 9.106], [-0.031, 1.576, 10.174], [-3.143, 1.624, 10.185], [-3.122, 8.025, 10.209], [0.048, 4.769, 10.217], [-3.339, 4.827, 10.236], [-1.648, 4.919, 11.678], [1.681, 4.304, 11.721], [-1.482, 8.253, 11.797], [-1.564, 1.613, 11.817], [-4.987, 4.739, 11.916], [-2.775, 3.625, 13.186], [-0.063, 6.053, 13.057], [-2.758, 6.461, 13.352], [2.748, 5.976, 13.429], [-0.062, 3.348, 13.754], [0.05, 1.339, 14.277], [1.91, 4.026, 14.247], [-1.368, 8.643, 14.629], [-2.021, 1.464, 14.685], [-4.492, 5.041, 14.856], [-0.767, 6.64, 14.91], [-2.909, 3.255, 15.422], [-1.803, 4.994, 15.748], [0.862, 5.249, 15.662], [-3.19, 7.301, 16.037], [-0.029, 0.421, 16.274], [-0.568, 7.349, 16.976], [-1.479, 2.635, 17.056], [-3.863, 3.723, 17.303], [1.171, 2.846, 17.293], [1.987, 4.812, 17.641], [0.445, 1.114, 18.339], [-0.34, 4.849, 18.29], [-2.706, 5.902, 18.463], [1.581, 6.693, 18.513], [-2.482, 8.602, 18.592], [-2.245, 3.714, 18.743], [-0.872, 6.778, 19.106], [-3.261, 2.167, 19.858], [-0.558, 2.47, 19.662], [-4.584, 4.526, 19.972], [1.783, 4.077, 19.77], [-1.986, 4.507, 20.749], [0.257, 6.114, 20.913], [-2.228, 7.205, 21.146], [2.954, 6.502, 21.124]]}}], "notes_on_the_results": {"notes": ["the search could add or remove atoms at the chemical potentials given, as if from a reservoir, and the interface energy includes what that gained; had the two crystals been their only source, with pure elements left over, the same cells would give 1.21 J/m², or less if those elements reacted in turn"]}, "run_times": ["structure search with the learned potential PET-MAD (151 atoms): 1,392 s on 16 vCPUs (AMD EPYC).", "r²SCAN relaxation in our DFT code (151 atoms): 107 s on 16 vCPUs (Intel Xeon).", "r²SCAN single point in our DFT code (151 atoms): 485 s on 16 vCPUs (AMD EPYC)."]}